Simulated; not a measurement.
{"formula": "ScPO4", "space_group": "I4_1/amd", "property": "relaxed structure and ground state", "method": {"name": "PBE0", "program": "dft", "in_general": "The crystal is relaxed with density functional theory in a plane-wave PAW code, using PBE0, a hybrid functional with a quarter of exact exchange, with spin. DFT starts from a learned potential's guess (PET-MAD or PET-OMat) where that lies near the starting structure, and from the starting structure too where the guess goes far. A few collinear magnetic orders are tried wherever a moment survives, and the relaxation keeps the starting symmetry unless such an order lowers it. All this is at 0 K, for perfectly ordered crystals, without zero-point energy, spin–orbit coupling, a Hubbard U or long-range dispersion forces. Here r²SCAN relaxes each crystal first and searches its magnetic orders. PBE0 then relaxes it again on a coarser k-mesh, and its energy is corrected to the usual mesh by the change that r²SCAN shows between the two. In HSE06, where we tested it, that leaves an error of about 2 meV per atom in an insulator, and up to 20 in a metal. Where both functionals give a crystal no moments and a gap of over 0.15 eV, and r²SCAN shows that the coarser mesh displaces its structure, that is corrected in the same way."}, "values": {"volume_Å3_per_atom": 10.48, "density_g_per_cm3": 3.7, "formation_energy_eV_per_atom": -3.069, "band_gap_eV": 7.48, "least_direct_gap_eV": 7.78, "magnetic_order": "none"}, "structure": {"origin_choice": 2, "cell": {"a": 6.598, "c": 5.778}, "sites": [["Sc", "4a", 0, 0.75, 0.125], ["P", "4b", 0, 0.25, 0.375], ["O", "16h", 0, 0.0705, 0.2063]], "relaxed_in": "PBE0", "starting_structure": "a measured one from the Crystallography Open Database", "before_relaxation": {"space_group": "I4_1/amd", "origin_choice": 2, "cell": {"a": 6.589, "c": 5.806}, "sites": [["Sc", "4a", 0, 0.75, 0.125], ["P", "4b", 0, 0.25, 0.375], ["O", "16h", 0, 0.07, 0.2067]]}}, "measured": ["Measured at an unlisted temperature: a = 6.589 Å and c = 5.806 Å (Bernhard et al., American Mineralogist 83, 625, 1998; COD 9001949). The relaxed volume is 0.2% smaller. In the measured cell, the relaxed fractional coordinates put every atom within 0.01 Å of its measured place."], "notes_on_the_results": {"notes": ["Relaxed ScPO₄: space group I4_1/amd, 12 atoms in the primitive cell, 10.48 Å³ per atom, 3.70 g/cm³", "Neighbours: Sc has 8 O (4 at 2.17 and 4 at 2.25 Å) [distorted ScO₈ triangular dodecahedron]. P has 4 O at 1.53 Å. O has 1 P at 1.53 Å and 2 Sc at 2.17 and 2.25 Å. The shortest Sc–Sc distance is 3.60 Å.", "Formation energy: −3.069 eV per atom, from hcp Sc (space group P6_3/mmc, ferromagnetic in the lowest state that our search found in PBE0, unlike the real metal), black P (space group Cmce; measured enthalpies usually start from red P or else from white P, which lies higher) and O₂ molecules.", "Magnetism: no moments.", "r²SCAN had relaxed the crystal to 10.49 Å³ per atom.", "Band gap (PBE0): 7.48 eV, indirect, from Γ to a point near k = (0.57, 0.43, 0.43). The least direct gap is 7.78 eV, at Γ. On this structure r²SCAN's gap is 5.20 eV, and its least direct gap is 5.42 eV. Here k is in the reciprocal axes of the conventional cell."]}, "run_times": {"this_calculation": ["r²SCAN single point, 4 runs (12 atoms): from 3 s (3×3×3 k-mesh) to 9 s (72 k-points, spin-polarised) on 4 vCPUs (AMD EPYC), summing to 25 s.", "r²SCAN relaxation (12 atoms, 72 k-points, 6 steps): 7 s on 4 vCPUs (AMD EPYC).", "PBE0 relaxation (12 atoms, 3×3×3 k-mesh, 5 steps): 16 s on 16 vCPUs (Intel Xeon).", "r²SCAN single point with band energies, 3 runs (12 atoms, 72 k-points): from 4 s (bands at 27 k-points) to 5 s (bands at 32 k-points) on 4 vCPUs (AMD EPYC), summing to 14 s.", "PBE0 single point with band energies (12 atoms, 45 k-points, bands at 3 k-points): 10 s on 16 vCPUs (AMD EPYC).", "Together these used 10 vCPU-minutes."]}}